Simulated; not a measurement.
{"formula": "TiC", "space_group": "Fm-3m", "property": "the elastic constants, and the bulk, shear and Young's moduli", "method": {"name": "small strains, starting from the crystal as relaxed in revPBE", "program": "our DFT code", "run_in": "revPBE", "as_run": ["Our DFT code strained the relaxed crystal, in revPBE."], "in_general": "The cell is strained slightly along each independent direction, its atoms are relaxed, and the elastic constants are read from the stresses, in the ground state's own method and magnetic order. The moduli are Hill's means for a dense polycrystal at 0 K. They say how a perfect crystal gives at first, and nothing of when it yields or breaks. Our DFT code, VASP or ABINIT gives the forces and stresses, and our own scripts fit the constants to them. Outside our DFT code they also relax the atoms, and they correct VASP's stress for its cutoff."}, "notes": ["Our DFT code strained the relaxed crystal, in revPBE."], "values": {"bulk_modulus_in_GPa": 243, "shear_modulus_in_GPa": 174, "Young's_modulus_in_GPa": 422}, "structure": {"cell": {"a": 4.352}, "sites": [["Ti", "4a", 0, 0, 0], ["C", "4b", 0.5, 0.5, 0.5]], "relaxed_in": "revPBE", "starting_structure": "a measured one from the Crystallography Open Database"}, "notes_on_the_results": {"notes": ["Elastic constants in GPa (atoms relaxed under strains of about 2%): C₁₁ = 490, C₁₂ = 119, C₄₄ = 167.", "A polycrystal, by Hill's mean: bulk modulus 243 GPa, shear modulus 174 GPa, Young's modulus 422 GPa, Poisson's ratio 0.21."]}, "run_times": {"this_calculation": ["Our DFT code, revPBE relaxation in a fixed cell for the elastic constants, 2 runs (2 atoms, 26×26×26 k-mesh, 1 step): 2 to 3 s each on 16 vCPUs (AMD EPYC)."]}}